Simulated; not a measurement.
{"formula": "ZrSbSe", "space_group": "Immm", "property": "relaxed structure and formation energy", "method": {"name": "r²SCAN", "program": "dft", "known_error": "On compounds other than oxides and halides in our tests, it missed measured formation enthalpies by 0.06 eV per atom and volumes by 1.6% on average. Its competing phases and elements may have used one too. Put on one zero, their energies agreed within 0.13 meV per atom in nine of ten, but about one magnetic run in fifty ended in another state."}, "notes": ["A learned potential took the relaxation's first steps, and DFT finished it. No distortion of lower symmetry was looked for, except any that an order of spins or orbitals brings, so the crystal may be unstable against one.", "The values with spin–orbit coupling rest on a further run, with no atom moved. All the others leave it out.", "The hull is built from a list of measured and predicted phases of these elements, in the same method. Most of those were relaxed by a learned potential and then loosely by DFT, which in a few left the potential's cell as it was.", "In our tests the cohesive energies of 22 transition metals missed by 0.4 eV per atom on average, and a compound carries its elements' errors in proportion.", "The states at the Fermi level are averaged over about 0.1 eV.", "Our list of phases has no other structure of this formula, so none was compared."], "structure": {"cell": {"a": 3.822, "b": 5.65, "c": 13.109}, "sites": [["Zr", "4i", 0, 0, 0.3596], ["Sb", "4g", 0, 0.2429, 0], ["Se", "4j", 0.5, 0, 0.2108]], "relaxed_in": "r²SCAN", "before_relaxation": {"source": "a calculated one from the Alexandria database", "space_group": "Immm", "cell": {"a": 3.813, "b": 5.689, "c": 13.133}, "sites": [["Zr", "4i", 0, 0, 0.3594], ["Sb", "4g", 0, 0.2444, 0], ["Se", "4j", 0.5, 0, 0.2083]]}}, "values": {"formation_energy_eV_per_atom": -1.076, "energy_above_hull_meV_per_atom": 31, "cohesive_energy_eV_per_atom": 4.66, "band_gap_eV": 0.0, "states_at_fermi_level_per_eV_per_atom": 0.17, "unenhanced_sommerfeld_coefficient_mJ_per_K2_per_mol_of_atoms": 0.41, "density_g_per_cm3": 6.85, "volume_Å3_per_atom": 23.59, "magnetic_order": "none", "formation_energy_with_spin_orbit_eV_per_atom": -1.078, "band_gap_with_spin_orbit_eV": 0.0, "states_at_fermi_level_with_spin_orbit_per_eV_per_atom": 0.14, "dimensions_of_bonding": 3, "is_polar": false, "nearest_neighbours_Å": {"Zr–Se": 2.73, "Sb–Sb": 2.75}, "neighbours": {"Zr": "4 Se (2 at 2.73 and 2 at 2.97 Å), 4 Sb at 3.03 Å and 1 Zr at 3.68 Å", "Sb": "2 Sb at 2.75 and 2.91 Å and 4 Zr at 3.03 Å", "Se": "4 Zr (2 at 2.73 and 2 at 2.97 Å)"}, "lowest_mixture_of_other_formulas": [{"formula": "ZrSb2", "space_group": "Pnnm", "share_of_atoms": 0.5, "formation_energy_eV_per_atom": -0.637, "structure_is_from": "the Materials Project"}, {"formula": "ZrSe2", "space_group": "P-3m1", "share_of_atoms": 0.5, "formation_energy_eV_per_atom": -1.577, "structure_is_from": "the Materials Project"}], "energy_above_that_mixture_meV_per_atom": 31}, "notes_on_the_results": {"notes": ["Through its 4 Se, Zr shares edges with 4 Zr, and corners with 4 Zr (Zr–Se–Zr 89 to 144°). That count leaves out Sb.", "The formation energy is relative to ω-Zr (lower in r²SCAN than its usual form), rhombohedral Sb and trigonal Se.", "The relaxed crystal is itself among the listed phases, one from Alexandria.", "No lower state came from starting with parallel spins.", "It has no gap, as the valence and conduction bands overlap, by at least 0.35 eV.", "With spin–orbit coupling it has no gap, as the valence and conduction bands overlap by at least 0.27 eV. Without it there is none, as they overlap by at least 0.35 eV. The two overlaps come from different k-points, so a change in them needn't all be the coupling's."]}, "run_times": {"relaxation_and_ground_state": ["The learned potential PET-MAD, first guess at the structure, which DFT may not use (6 atoms): 16 s on 4 vCPUs (AMD EPYC).", "r²SCAN single point, 5 runs (6 atoms): from 9 s (240 k-points, light settings) to 17 s (648 k-points) on 4 vCPUs (AMD EPYC), summing to 65 s.", "r²SCAN relaxation, 2 runs (6 atoms): 9 s (320 k-points, 6 steps) and 13 s (648 k-points, 5 steps) on 16 vCPUs (AMD EPYC).", "r²SCAN single point with band energies, 2 runs (6 atoms, 320 k-points): 11 s (bands at 249 k-points) and 16 s (bands at 916 k-points) on 16 vCPUs (AMD EPYC).", "r²SCAN single point with band energies, 2 runs (6 atoms, 320 k-points): 13 s (bands at 32 k-points) and 13 s (bands at 11 k-points) on 4 vCPUs (AMD EPYC).", "r²SCAN single point with density of states (6 atoms, 135 k-points, 1,080-point k-mesh for the density of states): 16 s on 4 vCPUs (AMD EPYC).", "r²SCAN+SOC single point with density of states (6 atoms, 135 k-points, 1,080-point k-mesh for the density of states): 40 s on 16 vCPUs (AMD EPYC).", "r²SCAN+SOC single point with band energies (6 atoms, 135 k-points, bands at 11 k-points): 16 s on 4 vCPUs (AMD EPYC).", "Together these used 33 vCPU-minutes."]}}